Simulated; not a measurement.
{"formula": "La5PdAg4", "space_group": "P4/mmm", "property": "orbital make-up of the electronic states", "method": {"name": "r²SCAN, with Löwdin's projections of the states", "program": "our DFT code", "known_error": "In our tests on 61 crystals, our DFT code and VASP agreed within 0.05 eV on a centre and 1 point on a share nine times in ten, but another choice of orbitals often changes a share by 10 to 60% of itself, and typically moves a centre by 0.1 eV, or by 0.3 for an early metal's d and 0.7 for a metal's p."}, "notes": ["Our DFT code projects the states on free atoms' orbitals, made orthogonal by Löwdin's method, and our own script averages over energy, so counts and shares are approximate.", "A shell's centre is the mean energy of the middle 80% of its filled states, over all its element's atoms, and its marks are the means around their 10% and 90% points. Its count includes its share of the bonds, so a formally empty shell has one too.", "Energies are from the Fermi level, and states are counted down to −12 eV, or −17 for La 5d. A shell may have gaps between its marks, so its centre is a mean and needn't be a level. Weight in a distant band can pull a mark far out, and the centre too.", "Densities of states are of both spins, and are converged to about 5%, except beside narrow peaks and in dips. Those at the Fermi level are averaged over about 0.1 eV, so beside a steep edge they take in its tail.", "The rest of the states lies in shells that aren't named, such as most elements' outer s, or in no orbital, as between the atoms. Most metals' empty p shells aren't projected on, so their neighbours' counts and shares take in part of that weight.", "The d shell of La is wide enough to take in part of the neighbours' states, so its weight in the filled states and at the Fermi level can be too high.", "The f shell of La is empty in the free atom, so its count is mixed in from other states, and its weight in the filled states and at the Fermi level depends much on the projection."], "values": {"filled_shells": {"La 5d": {"electrons_per_atom": 2.2, "centre_eV": -1.8, "lower_mark_eV": -4.7, "upper_mark_eV": -0.2}, "La 4f": {"electrons_per_atom": 0.2, "centre_eV": -1.61, "lower_mark_eV": -4.9, "upper_mark_eV": -0.1}, "Pd 4d": {"electrons_per_atom": 9.2, "centre_eV": -3.22, "lower_mark_eV": -3.7, "upper_mark_eV": -2.5}, "Ag 4d": {"electrons_per_atom": 9.7, "centre_eV": -5.07, "lower_mark_eV": -5.3, "upper_mark_eV": -4.7}}, "states_at_the_fermi_level_per_eV_per_atom": 0.89, "mean_states_per_eV_per_atom_in_ranges_from_the_fermi_level": {"−1.5 to 0 eV": 0.58, "−0.3 to 0 eV": 0.85, "0 to 0.3 eV": 1.06, "0 to 1.5 eV": 1.32}, "shares_at_the_fermi_level_percent": {"La 5d": 66, "La 4f": 7, "Ag 4d": 3, "Pd 4d": 2, "the rest": 21}, "states_at_the_fermi_level_per_eV_per_atom_of_its_element": {"La 5d": 1.17, "La 4f": 0.13, "Pd 4d": 0.22, "Ag 4d": 0.076}}, "structure": {"cell": {"a": 3.776, "c": 19.033}, "sites": [["La", "1a", 0, 0, 0], ["La", "2g", 0, 0, 0.2033], ["La", "2g", 0, 0, 0.4085], ["Pd", "1d", 0.5, 0.5, 0.5], ["Ag", "2h", 0.5, 0.5, 0.1019], ["Ag", "2h", 0.5, 0.5, 0.3035]], "relaxed_in": "r²SCAN", "starting_structure": "a calculated one from the Alexandria database"}, "ground_state": {"method": "r²SCAN", "program": "our DFT code", "energy_above_hull_meV_per_atom": 25, "magnetic_order": "none"}, "notes_on_the_results": {"notes": ["Within 1.5 eV of the Fermi level the density of states, per eV and atom and averaged over about 0.1 eV, is highest (2.80) at the upper end of that range. Within 1.5 eV of the Fermi level it is lowest (0.16) at the lower end of that range."]}, "run_times": {"this_property": ["Our DFT code, r²SCAN single point with density of states (10 atoms, 300 k-points, 1,156-point k-mesh for the density of states): 34 s on 16 vCPUs (AMD EPYC)."]}}